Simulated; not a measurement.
{"formula": "RbNaCu2F6", "space_group": "Pmmm", "property": "relaxed structure and formation energy", "method": {"name": "r²SCAN+U (U = 3 eV on Cu)", "program": "dft", "known_error": "On oxides, oxysalts and halides of mono- and divalent Cu in our tests, each left out of the fit of its elements' energies, it missed measured formation enthalpies by 0.02 eV per atom on average. Its competing phases and elements may have used any of our builds. Put on one zero, their energies agreed within 0.13 meV per atom in nine of ten, but about one magnetic run in fifty ended in another state."}, "notes": ["A learned potential took the relaxation's first steps, and DFT finished it. No distortion of lower symmetry was looked for, except any that an order of spins or orbitals brings, so the crystal may be unstable against one.", "The hull is built from a list of measured and predicted phases of these elements, in the same method. Most of those were relaxed by a learned potential and then loosely by DFT, which in a few left the potential's cell as it was.", "The energies of the metals with a U, and of O₂, F₂ and Cl₂, each have a shift that is fitted to measured formation enthalpies.", "A label such as F1 counts that element's sites, in the structure's order.", "The formation energy is relative to bcc Rb, bcc Na, Cu's fitted energy and F₂'s fitted energy.", "Our list of phases has no other structure of this formula, so none was compared.", "Its gap is called direct or indirect in the zone of the magnetic cell, which is twice as large as the crystal's primitive cell and folds its bands.", "In our tests on five chlorides and bromides, the gap in r²SCAN with a U was up to 1.5 eV too narrow. We have tested no fluoride, whose gap may be several eV too narrow.", "r²SCAN+U can choose the wrong magnetic order, or give one to a crystal that really has none.", "With a U, an order of the d orbitals can distort a crystal far more than it really does."], "caution": "Some of these results are doubtful; see the notes after them.", "values": {"formation_energy_eV_per_atom": -2.311, "energy_above_hull_meV_per_atom": 67, "band_gap_eV": 1.58, "gap_is_direct": false, "least_direct_gap_eV": 1.83, "density_g_per_cm3": 4.45, "volume_Å3_per_atom": 13.03, "magnetic_order": "antiferromagnetic", "kind_of_order_is_decided_in_this_method": false, "net_moment_μB_per_formula_unit": 0.0, "dimensions_of_bonding": 3, "is_polar": false, "nearest_neighbours_Å": {"Cu–F": 1.91, "Na–F": 2.59, "Rb–F": 2.89}, "neighbours": {"Rb": "12 F (4 at 2.89, 4 at 2.90 and 4 at 2.95 Å) [RbF₁₂ cuboctahedron]", "Na": "12 F (4 at 2.59 and 8 at 2.90 Å) [NaF₁₂ cuboctahedron]", "Cu": "6 F at 1.91 to 2.18 Å [CuF₆ octahedron, uneven bonds, angles 85 to 95°]", "F1": "2 Cu at 1.99 Å (180° apart) and 4 Rb at 2.90 Å", "F2": "2 Cu at 1.92 Å (180° apart) and 4 Na at 2.90 Å", "F3": "2 Cu at 1.91 Å (180° apart), 2 Na at 2.90 Å and 2 Rb at 2.95 Å", "F4": "2 Cu at 2.18 Å (171° apart), 2 Na at 2.59 Å and 2 Rb at 2.89 Å"}, "shortest_distances_of_other_pairs_Å": {"Na–Cu": 3.48, "Rb–Cu": 3.52, "Rb–Rb": 3.82, "Na–Na": 3.82, "Cu–Cu": 3.82, "Rb–Na": 3.92}, "lowest_mixture_of_other_formulas": [{"formula": "NaCuF3", "space_group": "P-1", "share_of_atoms": 0.5, "formation_energy_eV_per_atom": -2.349, "structure_is_from": "the Materials Project"}, {"formula": "RbCuF3", "space_group": "I4/mcm", "share_of_atoms": 0.5, "formation_energy_eV_per_atom": -2.406, "structure_is_from": "the Materials Project"}], "energy_above_that_mixture_meV_per_atom": 67}, "structure": {"cell": {"a": 3.823, "b": 4.354, "c": 7.831}, "sites": [["Rb", "1a", 0, 0, 0], ["Na", "1c", 0, 0, 0.5], ["Cu", "2t", 0.5, 0.5, 0.2544], ["F", "1f", 0.5, 0.5, 0], ["F", "1h", 0.5, 0.5, 0.5], ["F", "2r", 0, 0.5, 0.2546], ["F", "2s", 0.5, 0, 0.2768]], "relaxed_in": "r²SCAN+U (U = 3 eV on Cu)", "before_relaxation": {"source": "a calculated one, made by putting other elements into a structure from the Materials Project or the Crystallography Open Database and relaxing it with the learned potential PET-OMat", "space_group": "P4/mmm", "cell": {"a": 4.065, "c": 8.109}, "sites": [["Rb", "1a", 0, 0, 0], ["Na", "1b", 0, 0, 0.5], ["Cu", "2h", 0.5, 0.5, 0.2562], ["F", "1c", 0.5, 0.5, 0], ["F", "1d", 0.5, 0.5, 0.5], ["F", "4i", 0, 0.5, 0.2659]]}}, "notes_on_the_results": {"notes": ["The crystal's relaxation began in space group P4/mmm with 10 atoms in the primitive cell, and didn't keep that symmetry.", "Through its 12 F, Na shares faces with 4 Na and 8 Cu, and corners with 4 Na. Through its 6 F, Cu shares faces with 4 Na, and corners with 6 Cu (Cu–F–Cu 171 to 180°). That count leaves out Rb.", "In rougher runs, whose k-points may differ, another magnetic order lies only 1.5 meV per Cu above the one that is given, and has a gap in r²SCAN+U that is about 0.4 eV narrower.", "The magnetic order is in doubt, since the runs that ranked the orders may have filled the orbitals differently.", "Occupations of the d shells' natural orbitals, out of 1 for each spin, with U = 3 eV on Cu: Cu, majority 1.00 × 3, 0.99 × 2 and minority 1.00 × 3, 0.99, 0.20.", "The electrons with a U may settle in several states, and this is the lowest that a search found in this cell. The orbitals with a U have less symmetry than the starting structure, and the atoms were free to follow."]}, "run_times": {"relaxation_and_ground_state": ["r²SCAN+U single point, 25 runs: from 8 s (10 atoms, 100 k-points, light settings) to 44 s (20 atoms, 64 k-points, spin-polarised, light settings) on 4 vCPUs (Intel Xeon), summing to 9.5 min.", "r²SCAN+U single point (20 atoms, 160 k-points, spin-polarised): 26 s on 16 vCPUs (Intel Xeon).", "r²SCAN+U search for the lowest filling of the orbitals, 3 runs (spin-polarised, light settings): from 27 s (20 atoms, 12 k-points) to 89 s (10 atoms, 18 k-points) on 4 vCPUs (Intel Xeon), summing to 2.5 min.", "r²SCAN+U relaxation, 3 runs (spin-polarised): from 13 s (10 atoms, 150 k-points, 7 steps) to 1.8 min (20 atoms, 160 k-points, 17 steps) on 16 vCPUs (Intel Xeon), summing to 2.5 min.", "r²SCAN+U single point with band energies, 2 runs (20 atoms, 160 k-points, spin-polarised): 15 s (bands at 8 k-points) and 42 s (bands at 49 k-points) on 16 vCPUs (Intel Xeon).", "Together these used 1.8 vCPU-hours."]}}